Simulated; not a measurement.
{"property": "hyperfine couplings of a paramagnetic defect, as ESR and ENDOR would see them", "host": "bulk hexagonal BN", "formula": "BN", "defect": "an interstitial H next to an interstitial H", "symbol": "H_i–H_i", "charge": -1, "spin_S": "1/2", "method": "Every coupling is calculated by DFT, and not measured, in the plane-wave PAW program VASP 6.6.1 (a patched build), with the tensors as in Szász, Hornos, Marsman and Gali (Phys. Rev. B 88, 075202). Each is under its method's name: the screened hybrid HSE06; DD-PBE0, an unscreened hybrid with a share of 1/ε∞ = 0.262 of exact exchange (with ε∞ from r²SCAN in our DFT code); the meta-GGA r²SCAN; or the GGA PBEsol. With less exact exchange a trapped carrier tends to spread further. The cell has 168 sites, on the measured lattice (Wyckoff, Crystal Structures, volume 1, 1963), with the Γ point alone, a cutoff of 400 eV and the PAW files B, H and N. The starting structure and the spin came from an earlier search over sites, shapes and spins, in r²SCAN and HSE06 in our DFT code. HSE06 relaxed it at that spin, aiming at forces under 0.05 eV/Å. Each method was then made self-consistent at that one structure and spin, from HSE06's orbitals. The contact term includes VASP's perturbative term for the core's polarisation at B and N, which VASP finds with a GGA's potential in every method. The calculation is scalar-relativistic, with no spin–orbit coupling, and so has no g shift and no orbital term. It has no vibrations either. Nuclear spins, moments and abundances are from EasySpin's table, after Stone (IAEA INDC(NDS)-0658 and 0650).", "lab_check": "For nuclei other than transition-metal guests' own, the method passed its check against 73 measured couplings of 45 centres: HSE06's median error in a coupling's size was 7%, with 65 within 30%. DD-PBE0's was 7%, r²SCAN's 10% and PBEsol's 19%. HSE06's median error in 16 measured quadrupole couplings' sizes was 8%, and 58 of 71 centres had the point group of their source's model. Signs weren't checked, and many of the measured values were read from abstracts or from others' tables. Another 8 measured centres have no finished calculation.", "known_error": "In tests in HSE06 on a few centres, the largest coupling of the atom with the most spin changed by up to 7% in a cell twice as large (5 centres, in SiC, AlN, Si₃N₄ and HfO₂), by up to 3% with a higher cutoff and finer grids (9 centres), and by under 1% when relaxed further (10). In the first two of those tests, weaker couplings changed by up to 11% and 6%. All of those were at the Γ point. For five more centres in smaller cells of InGaZnO₄, In₂O₃ and ZnO, three of them at a mean-value point, the higher cutoff and finer grids changed none by over 4%. In narrower gaps the spin reaches further, and the errors are larger: for Se⁺ in Si, in PBEsol, 512 sites on a mesh changed the nearest Si's coupling by about 20%, and a weaker one by over a factor of two. Each PAW file was tested on a few small radicals or free ions, against all-electron X2C in PySCF in the same functional, with the coupling's operator by our own code. Each isotope below has VASP's error in a for the worst test with s-like spin, and for the worst with pure p or d spin, whose a comes from polarisation alone, where there was such a test. Those errors are percentages of the all-electron HSE06 value, and a positive one lies on the side away from zero. With p or d spin, much of r²SCAN's and PBEsol's difference from HSE06 in a is this error in the core's treatment, so b and the atoms' spins compare the functionals more fairly. The field gradients weren't tested in that way. Quadrupole couplings of B, Zn, Ga, Ge and In may be somewhat off. Searching 61 defects again, with three times the random moves, found a lower state at 7 of their 183 stable charges (4%).", "definitions": "Couplings are for H = S·A·I, with the state's whole spin S, and include the sign of the isotope's magnetic moment. The isotropic part a is the contact term. The axial part b is half of the dipolar principal value of largest size, so an axial tensor has a + 2b along its axis and a − b across it. At g = 2, 28.0 MHz splits a line by 1 mT. Vzz is the electric field gradient's principal value of largest size, and η is |Vxx − Vyy|/|Vzz|. In the methods other than HSE06, b and Vzz are from the principal values whose axes lie nearest to HSE06's. An atom's spin is the net spin, in electrons, of all the space that is nearer to it than to any other atom, so a vacancy's is shared among its neighbours. The parts by angular momentum are those within its PAW sphere, which misses much of a diffuse orbital and can take in some of a neighbour's. Places are in Å from the defect's middle. They and the axes are in the Cartesian frame of the primitive cell below. A small v is a vacancy.", "notes": ["In the search this charge was never the lowest, at any Fermi level in the gap, so it would be seen only out of equilibrium, as after light or irradiation."], "structure_in_HSE06": {"in_words": "One H lies between the sites, with 1 H at 0.97 Å and 1 B at 1.41 Å. One H lies between the sites, with 1 H at 0.97 Å and 1 B at 1.41 Å. Those two atoms are 0.97 Å apart.", "atoms_as_element_x_y_z_spin": ["H 0.00 -0.40 -0.27 0.21", "H 0.00 0.40 0.27 0.21", "B 0.00 0.66 1.65 0.12", "B 0.00 -0.66 -1.65 0.12"]}, "spin_on_all_atoms_by_element": {"HSE06": {"B": 0.38, "H": 0.41, "N": 0.21}, "DD-PBE0": {"B": 0.38, "H": 0.41, "N": 0.21}, "r²SCAN": {"B": 0.39, "H": 0.4, "N": 0.21}, "PBEsol": {"B": 0.41, "H": 0.37, "N": 0.22}}, "isotopes": {"¹H": {"I": "1/2", "γ/2π_MHz/T": 42.577, "natural_abundance_percent": 99.9885, "tests_on_radicals": {"with s-like spin": {"all_electron_a_in_HSE06_MHz": 1440, "VASP's_error_percent": {"HSE06": 0, "r²SCAN": 1, "PBEsol": 0}}}}, "¹¹B": {"I": "3/2", "γ/2π_MHz/T": 13.663, "Q_barn": 0.04059, "natural_abundance_percent": 80.1, "tests_on_radicals": {"with s-like spin": {"all_electron_a_in_HSE06_MHz": 375, "VASP's_error_percent": {"HSE06": 1, "r²SCAN": 2, "PBEsol": 4}}, "with pure p spin": {"all_electron_a_in_HSE06_MHz": -22.0, "VASP's_error_percent": {"HSE06": 99, "r²SCAN": -81, "PBEsol": 5}}, "VASP's_error_in_b_in_HSE06_percent": 2}}, "¹⁴N": {"I": "1", "γ/2π_MHz/T": 3.078, "Q_barn": 0.02044, "natural_abundance_percent": 99.632, "tests_on_radicals": {"with s-like spin": {"all_electron_a_in_HSE06_MHz": 127, "VASP's_error_percent": {"HSE06": 2, "r²SCAN": 13, "PBEsol": 5}}, "with pure p spin": {"all_electron_a_in_HSE06_MHz": 26.2, "VASP's_error_percent": {"HSE06": 6, "r²SCAN": 67, "PBEsol": 22}}, "VASP's_error_in_b_in_HSE06_percent": 3}}}, "about_the_shells": "No symmetry was imposed on the runs. The approximate point group has those of the crystal's operations that keep the nearby atoms within 0.07 Å (0.2 Å in a flexible network, if its bonds match), and the main spins and their couplings within 15%, in HSE06 or on a mesh if one was run. Spins and tensors are averaged over it, since the supercell and its k-point often have less symmetry than the defect. Where they split like nuclei by more than that, the group found is too low. A shell is the nuclei of one element that lie about as far from the defect's middle and whose principal values match within about 5% of the largest, by symmetry or by chance. Its values are their mean, and its place, neighbours and axis are those of one of them. Only the defect's own atoms, those with the most spin and the most strongly coupled are given, and none that lies nearly as close to the defect's image in the next cell. The values are for one frozen structure, whose spin can be gathered on fewer atoms than ESR finds. A real centre that hops or tunnels between like distortions shows their average, and one on another of the host's sites may differ.", "approximate_point_group": "C2h", "shells": [{"nucleus": "¹H", "count": 2, "role": "the defect's own and the one with the most spin in HSE06", "place_Å": "0.00 -0.40 -0.27", "neighbours": "1 H at 0.97 Å and 1 B at 1.41 Å", "spin_on_each_atom": {"HSE06": 0.206, "DD-PBE0": 0.207, "r²SCAN": 0.201, "PBEsol": 0.186}, "spin_in_its_sphere_in_HSE06": {"s": 0.077, "p": 0.01}, "isotropic_a_MHz": {"HSE06": 299, "DD-PBE0": 300, "r²SCAN": 305, "PBEsol": 266}, "axial_b_MHz": {"HSE06": 20.2, "DD-PBE0": 20.3, "r²SCAN": 20.5, "PBEsol": 17.7}, "principal_values_in_HSE06_MHz": [339, 281, 276], "axis_of_b_in_HSE06": "0.00 0.40 0.92"}, {"nucleus": "¹¹B", "count": 2, "place_Å": "0.00 -0.66 -1.65", "from_the_nearest_atom_with_the_most_spin_Å": 1.41, "neighbours": "1 H at 1.41 Å and 3 N at 1.49 to 1.50 Å", "spin_on_each_atom": {"HSE06": 0.119, "DD-PBE0": 0.12, "r²SCAN": 0.119, "PBEsol": 0.111}, "spin_in_its_sphere_in_HSE06": {"s": 0.015, "p": 0.113}, "isotropic_a_MHz": {"HSE06": 49.9, "DD-PBE0": 50.4, "r²SCAN": 65.3, "PBEsol": 43.3}, "core's_part_of_a_in_HSE06_MHz": -19.4, "axial_b_MHz": {"HSE06": 17.0, "DD-PBE0": 17.1, "r²SCAN": 17.3, "PBEsol": 15.2}, "principal_values_in_HSE06_MHz": [83.8, 32.9, 32.9], "axis_of_b_in_HSE06": "0.00 0.13 0.99", "quadrupole_coupling_eQVzz/h_MHz": {"HSE06": 1.48, "DD-PBE0": 1.49, "r²SCAN": 1.46, "PBEsol": 1.3}, "η_in_HSE06": 0.01}, {"nucleus": "¹⁴N", "count": 4, "place_Å": "-1.27 -1.42 -1.82", "from_the_nearest_atom_with_the_most_spin_Å": 2.25, "neighbours": "3 B at 1.43 to 1.49 Å", "spin_on_each_atom": {"HSE06": 0.036, "DD-PBE0": 0.036, "r²SCAN": 0.037, "PBEsol": 0.036}, "spin_in_its_sphere_in_HSE06": {"s": 0.002, "p": 0.021}, "isotropic_a_MHz": {"HSE06": 6.22, "DD-PBE0": 6.27, "r²SCAN": 7.8, "PBEsol": 4.74}, "core's_part_of_a_in_HSE06_MHz": -1.64, "axial_b_MHz": {"HSE06": 2.07, "DD-PBE0": 2.07, "r²SCAN": 2.14, "PBEsol": 1.93}, "principal_values_in_HSE06_MHz": [10.3, 4.23, 4.08], "axis_of_b_in_HSE06": "0.35 0.25 0.90", "quadrupole_coupling_eQVzz/h_MHz": {"HSE06": -0.35, "DD-PBE0": -0.36, "r²SCAN": -0.33, "PBEsol": -0.3}, "η_in_HSE06": 0.37}, {"nucleus": "¹⁴N", "count": 2, "place_Å": "0.00 -0.79 2.05", "from_the_nearest_atom_with_the_most_spin_Å": 2.14, "neighbours": "3 B at 1.43 to 1.50 Å", "spin_on_each_atom": {"HSE06": 0.01, "DD-PBE0": 0.01, "r²SCAN": 0.009, "PBEsol": 0.011}, "spin_in_its_sphere_in_HSE06": {"p": 0.003}, "isotropic_a_MHz": {"HSE06": -0.69, "DD-PBE0": -0.73, "r²SCAN": -0.28, "PBEsol": -0.92}, "core's_part_of_a_in_HSE06_MHz": -0.29, "axial_b_MHz": {"HSE06": 0.86, "DD-PBE0": 0.86, "r²SCAN": 0.88, "PBEsol": 0.8}, "principal_values_in_HSE06_MHz": [-1.67, -1.44, 1.03], "axis_of_b_in_HSE06": "0.00 -0.69 0.72", "quadrupole_coupling_eQVzz/h_MHz": {"HSE06": -0.53, "DD-PBE0": -0.54, "r²SCAN": -0.51, "PBEsol": -0.35}, "η_in_HSE06": 0.2}, {"nucleus": "¹⁴N", "count": 4, "place_Å": "-2.50 -0.76 1.79", "from_the_nearest_atom_with_the_most_spin_Å": 3.15, "neighbours": "3 B at 1.44 to 1.46 Å", "spin_on_each_atom": {"HSE06": 0.004, "DD-PBE0": 0.004, "r²SCAN": 0.004, "PBEsol": 0.005}, "spin_in_its_sphere_in_HSE06": {"p": 0.003}, "isotropic_a_MHz": {"HSE06": 0.09, "DD-PBE0": 0.09, "r²SCAN": 0.18, "PBEsol": -0.03}, "core's_part_of_a_in_HSE06_MHz": -0.24, "axial_b_MHz": {"HSE06": 0.27, "DD-PBE0": 0.27, "r²SCAN": 0.26, "PBEsol": 0.31}, "principal_values_in_HSE06_MHz": [0.63, -0.26, -0.09], "axis_of_b_in_HSE06": "-0.32 -0.05 0.95", "quadrupole_coupling_eQVzz/h_MHz": {"HSE06": -0.18, "DD-PBE0": -0.19, "r²SCAN": -0.12, "PBEsol": 0.13}, "η_in_HSE06": 0.37}, {"nucleus": "¹⁴N", "count": 2, "place_Å": "0.00 -3.58 -1.72", "from_the_nearest_atom_with_the_most_spin_Å": 3.49, "neighbours": "3 B at 1.44 to 1.45 Å", "spin_on_each_atom": {"HSE06": 0.004, "DD-PBE0": 0.004, "r²SCAN": 0.004, "PBEsol": 0.006}, "spin_in_its_sphere_in_HSE06": {"p": 0.003}, "isotropic_a_MHz": {"HSE06": 0.06, "DD-PBE0": 0.06, "r²SCAN": 0.15, "PBEsol": -0.08}, "core's_part_of_a_in_HSE06_MHz": -0.27, "axial_b_MHz": {"HSE06": 0.25, "DD-PBE0": 0.24, "r²SCAN": 0.25, "PBEsol": 0.31}, "principal_values_in_HSE06_MHz": [0.56, -0.3, -0.09], "axis_of_b_in_HSE06": "0.00 0.11 0.99", "quadrupole_coupling_eQVzz/h_MHz": {"HSE06": -0.13, "DD-PBE0": -0.14, "r²SCAN": -0.05, "PBEsol": 0.11}, "η_in_HSE06": 0.17}], "agreement_between_methods": {"about": "Each is against HSE06. The overlap is 1 − Σ|s − s′|/Σ(|s| + |s′|) over all atoms, and is 1 where their spins are the same. The counts and the mean are over the shells above that have a principal value of 5 MHz or more in HSE06, and the mean is of the changes' sizes, in the principal value whose axis lies nearest to that of HSE06's largest. DD-PBE0 has nearly HSE06's share of exact exchange in this host, so their agreement is little test.", "DD-PBE0": {"overlap_of_the_atoms'_spins": 1.0, "shells_with_the_same_sign_of_a": "3 of 3", "same_strongest_shell": true, "mean_change_in_the_largest_principal_value_percent": 1}, "r²SCAN": {"overlap_of_the_atoms'_spins": 0.99, "shells_with_the_same_sign_of_a": "3 of 3", "same_strongest_shell": true, "mean_change_in_the_largest_principal_value_percent": 13}, "PBEsol": {"overlap_of_the_atoms'_spins": 0.94, "shells_with_the_same_sign_of_a": "3 of 3", "same_strongest_shell": true, "mean_change_in_the_largest_principal_value_percent": 13}}, "host_crystal": {"space_group": "P6_3/mmc", "primitive_cell_Å": ["2.5040 0.0000 0.0000", "-1.2520 2.1685 0.0000", "0.0000 0.0000 6.6610"], "supercell_matrix": [[-2, 3, -1], [-2, 3, 1], [5, 3, -1]], "nearest_image_Å": 12.8}, "run_times": ["a rough start in PBEsol or PBEsol+U, an HSE06 relaxation, and the couplings in HSE06 and then in the three other methods, in VASP (170 atoms): 848 s on 16 vCPUs (Intel Xeon)."]}